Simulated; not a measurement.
{"formula": "MoHS", "space_group": "P2_1/m", "property": "electric field gradients and quadrupole couplings", "method": {"name": "r²SCAN+rVV10", "program": "dft", "known_error": "In our tests on 74 crystals, 83 quadrupole couplings of various elements lay typically 10% from the measured ones, and within 25% four times in five, though small ones can be far off."}, "notes": ["The gradients are for atoms at rest. Vzz is the tensor's principal value of largest size. A coupling is the size of eQVzz/h, for the isotope's tabulated quadrupole moment Q (Stone, IAEA, INDC(NDS)-0833, 2021).", "Our tests had no ²H."], "caution": "Some of these results are doubtful; see the notes after them.", "structure": {"cell": {"a": 4.761, "b": 3.108, "c": 6.057, "beta": 105.3}, "sites": [["Mo", "2e", 0.2368, 0.25, 0.0186], ["H", "2e", 0.6464, 0.25, 0.151], ["S", "2e", 0.8211, 0.25, 0.704]], "relaxed_in": "r²SCAN+rVV10", "starting_structure": "a calculated one from the Alexandria database"}, "values": {"sites": {"Mo": {"Vzz_1e21_V_per_m2": -4.95, "asymmetry": 0.36, "isotope": "95Mo", "quadrupole_coupling_size_MHz": 2.63, "highest_NQR_line_MHz": 0.772}, "H": {"Vzz_1e21_V_per_m2": -0.4, "asymmetry": 0.83, "isotope": "2H", "quadrupole_coupling_size_MHz": 0.027, "highest_NQR_line_MHz": 0.026}, "S": {"Vzz_1e21_V_per_m2": -3.52, "asymmetry": 0.08, "Vzz_axis": "at 43° to its shortest bond (to Mo)", "isotope": "33S", "quadrupole_coupling_size_MHz": 5.91, "highest_NQR_line_MHz": 2.96}}}, "ground_state": {"method": "r²SCAN+rVV10", "program": "dft", "energy_above_hull_meV_per_atom": 85, "magnetic_order": "none"}, "notes_on_the_results": {"notes": ["By Löwdin's projections, S's p orbital along the axis of Vzz holds 1.50 electrons, and the two across it 1.39 each on average. These counts move charge from anions to cations, so they compare only between sites with like neighbours, and to about 0.03 electron. In our tests an imbalance of under 0.2 electron followed the gradient poorly.", "At Mo and H, a coarser mesh of k-points may change the gradient by up to a quarter, or by 0.04 × 10²¹ V/m² where it is small.", "Where the asymmetry is near 1, Vzz's sign and axis say little."]}, "run_times": {"this_property": ["r²SCAN+rVV10 single point with electric field gradients, 2 runs (6 atoms): 14 s (2,156 k-points) and 38 s (4,522 k-points) on 16 vCPUs (Intel Xeon).", "r²SCAN+rVV10 single point (6 atoms, 1,008 k-points): 8 s on 16 vCPUs (Intel Xeon).", "Together these used 16 vCPU-minutes."]}}